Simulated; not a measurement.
{"formula": "Ba2SiP2", "space_group": "P2_1/c", "property": "large polarons", "method": {"name": "r²SCAN+rVV10, by Fröhlich's model and Feynman's solution of it, from the band masses, the Born charges and the vibrations at Γ, with the response to a field in r²SCAN", "program": "dft", "known_error": "In our tests on six simple semiconductors and halides, the electrons' coupling lay within 20% of the value that follows from measurements in five (listed by Devreese, arXiv:cond-mat/0004497) and was half of it in CuCl (whose measured phonon we took from memory), and holes, edges of d or f bands and compounds of Pb, Bi or Po weren't tested."}, "notes": ["Masses are in electron masses, at the polar phonons' energy from each band edge, and α is the Fröhlich coupling. The model leaves out short-range forces, which can trap a carrier whatever its α.", "Here k is in the reciprocal vectors of the cell that is given."], "caution": "Some of these results are doubtful; see the notes after them.", "values": {"electron_frohlich_coupling": 0.806, "electron_polaron_binding_meV": 21, "electron_polaron_mass_m_e": 0.51, "hole_frohlich_coupling": 0.971, "hole_polaron_binding_meV": 25, "hole_polaron_mass_m_e": 0.78, "mean_longitudinal_polar_phonon_meV": 25}, "structure": {"cell": {"a": 8.529, "b": 9.501, "c": 7.42, "beta": 106.34}, "sites": [["Ba", "4e", 0.0087, 0.1464, 0.265], ["Ba", "4e", 0.4846, 0.6637, 0.1008], ["Si", "4e", 0.3619, 0.0127, 0.9641], ["P", "4e", 0.2418, 0.5917, 0.6557], ["P", "4e", 0.2467, 0.0941, 0.6794]], "relaxed_in": "r²SCAN+rVV10", "starting_structure": "a guess, made by putting other elements into another crystal's structure, and relaxing or resizing it with learned potentials"}, "ground_state": {"method": "r²SCAN+rVV10", "program": "dft", "energy_above_hull_meV_per_atom": 0, "magnetic_order": "none"}, "notes_on_the_results": {"notes": ["ε∞ is 8.91 and ε₀ is 16.1, and 1/ε∞ − 1/ε₀, as a mean over directions, is 0.0500. The longitudinal polar modes that screen most lie between 17 and 50 meV.", "Electrons, at a point near k = (0.17, 0, −0.36): the conductivity mass is 0.44, and α uses ⟨√m⟩² = 0.46. Summed over the polar modes, α is 0.81, and with a mean phonon of 25 meV the length √(ħ/2mω) is 18.2 Å. The polaron is bound by 20.6 meV, and its mass is 0.51.", "Holes, at Γ: the conductivity mass is 0.66, and α uses ⟨√m⟩² = 0.67. Summed over the polar modes, α is 0.97, and with a mean phonon of 25 meV the length √(ħ/2mω) is 15.0 Å. The polaron is bound by 24.9 meV, and its mass is 0.78.", "With so narrow a calculated gap, ε∞ and a light band's mass can be far off, and the polarons' values with them.", "The remaining notes are on the crystal's structure and ground state.", "At its size, the gap in r²SCAN+rVV10 is typically 20 to 40% too narrow, by our tests, and can be under half the real one."]}, "run_times": {"this_property": ["r²SCAN+rVV10 finite-difference Γ-point phonons with their ground state (20 atoms, 40 k-points): 2.8 min on 16 vCPUs (AMD EPYC).", "r²SCAN DFPT permittivity and Born charges with their ground state (20 atoms, 40 k-points, further k-points of its own for the field's response): 85 s on 16 vCPUs (AMD EPYC).", "r²SCAN+rVV10 single point with band energies, 3 runs (20 atoms, 40 k-points): from 8 s (bands at 1 k-point) to 26 s (bands at 197 k-points) on 16 vCPUs, summing to 55 s.", "Together these used 82 vCPU-minutes."]}}